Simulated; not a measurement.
{"series": "H on C's site in different crystals", "what_changes": "the host, in order of its band gap", "about": "These values are gathered from the members' own records, and the series may have further members that aren't given here. A pair of members is compared in the methods that have both. The methods disagree on it if two put it in opposite orders, each by more than any stated margin, and it's otherwise too close to tell if one is within that margin. Signs are counted likewise. A percentage is null where the mean size is within the margin. Agreement between methods doesn't show that they're right.", "quantities": [{"quantity": "the donor level, at which it stops being positive, in eV below the conduction-band bottom", "methods_and_checks": ["Each member is one guest atom in a supercell at one k-point, corrected for the cell's size, and usually by a larger cell in r²SCAN, which in narrow gaps has four. With VASP its structures were searched for in PBEsol and relaxed in r²SCAN, with rVV10 where that is named. The hybrids HSE06 and DD-RSH-CAM, in our DFT code, start mainly from those and from each other's, and r²SCAN's levels are set against HSE06's band edges, so the three aren't independent. Spin–orbit coupling is left out. Where an element has several sites, members may be on different ones. A value that isn't settled is left out, and the members' own records have further doubts. On 104 measured levels r²SCAN was 14% of the gap off on average, which passed our mark. It missed on 3d metals on a site and in Ge. On 105 measured levels HSE06 was 13% of the gap off on average, which passed our mark. It missed on 3d metals on a site, on interstitials and in Ge. On 98 measured levels DD-RSH-CAM was 16% of the gap off on average, which passed our mark. It missed on 3d metals on a site, on interstitials, in Ge, on single acceptors, on interstitial hydrogen and on 3d metals. The tests of the method as it's run here weren't blind: the calculation, and our rules for which values count, were refined after results on those cases had been seen, though nothing was fitted to them. In earlier blind tests against measurement, all three passed our mark on hydrogen and missed it on single donors, and r²SCAN passed it on 3d metals and missed it on single acceptors. A level in the gap is never negative, so the tally of signs says nothing here."], "members": [{"member": "SiC (F-43m)", "r²SCAN": 0.14, "HSE06": 0.18, "DD-RSH-CAM": 0.25}, {"member": "SiC (P6_3mc)", "r²SCAN": 1.12, "HSE06": 1.15, "DD-RSH-CAM": 1.21}, {"member": "B4C (Cm)", "r²SCAN": 3.36, "HSE06": 3.45, "DD-RSH-CAM": 3.53}, {"member": "C (Fd-3m)", "r²SCAN": 4.61, "HSE06": 4.75, "DD-RSH-CAM": 4.82}], "agreement": {"margin": 0.05, "all methods": {"on_each_member's_sign": {"agree": 4, "disagree": 0}, "on_each_pair's_order": {"agree": 6, "disagree": 0}}, "HSE06 against r²SCAN": {"on_each_member's_sign": {"agree": 4, "disagree": 0}, "on_each_pair's_order": {"agree": 6, "disagree": 0}, "mean_difference": 0.075, "mean_absolute_difference_as_percent_of_the_mean_size": 3.3, "mean_absolute_difference_in_changes_between_members_as_percent_of_their_mean_size": 2.4}, "DD-RSH-CAM against r²SCAN": {"on_each_member's_sign": {"agree": 4, "disagree": 0}, "on_each_pair's_order": {"agree": 6, "disagree": 0}, "mean_difference": 0.145, "mean_absolute_difference_as_percent_of_the_mean_size": 6.3, "mean_absolute_difference_in_changes_between_members_as_percent_of_their_mean_size": 2.7}}}, {"quantity": "the acceptor level, at which it turns negative, in eV above the valence-band top", "methods_and_checks": ["Each member is one guest atom in a supercell at one k-point, corrected for the cell's size, and usually by a larger cell in r²SCAN, which in narrow gaps has four. With VASP its structures were searched for in PBEsol and relaxed in r²SCAN, with rVV10 where that is named. The hybrids HSE06 and DD-RSH-CAM, in our DFT code, start mainly from those and from each other's, and r²SCAN's levels are set against HSE06's band edges, so the three aren't independent. Spin–orbit coupling is left out. Where an element has several sites, members may be on different ones. A value that isn't settled is left out, and the members' own records have further doubts. On 104 measured levels r²SCAN was 14% of the gap off on average, which passed our mark. It missed on 3d metals on a site and in Ge. On 105 measured levels HSE06 was 13% of the gap off on average, which passed our mark. It missed on 3d metals on a site, on interstitials and in Ge. On 98 measured levels DD-RSH-CAM was 16% of the gap off on average, which passed our mark. It missed on 3d metals on a site, on interstitials, in Ge, on single acceptors, on interstitial hydrogen and on 3d metals. The tests of the method as it's run here weren't blind: the calculation, and our rules for which values count, were refined after results on those cases had been seen, though nothing was fitted to them. In earlier blind tests against measurement, all three passed our mark on hydrogen and missed it on single donors, and r²SCAN passed it on 3d metals and missed it on single acceptors. A level in the gap is never negative, so the tally of signs says nothing here."], "members": [{"member": "SiC (F-43m)", "note": "None is counted, though there may be one, in each method."}, {"member": "SiC (P6_3mc)", "r²SCAN": 2.74, "HSE06": 2.61, "DD-RSH-CAM": 2.73}, {"member": "B4C (Cm)", "r²SCAN": 1.1, "HSE06": 0.93, "DD-RSH-CAM": 1.04}, {"member": "C (Fd-3m)", "r²SCAN": 2.52, "HSE06": 2.37, "DD-RSH-CAM": 2.56}], "agreement": {"margin": 0.05, "all methods": {"on_each_member's_sign": {"agree": 3, "disagree": 0}, "on_each_pair's_order": {"agree": 3, "disagree": 0}}, "HSE06 against r²SCAN": {"on_each_member's_sign": {"agree": 3, "disagree": 0}, "on_each_pair's_order": {"agree": 3, "disagree": 0}, "mean_difference": -0.15, "mean_absolute_difference_as_percent_of_the_mean_size": 7.1, "mean_absolute_difference_in_changes_between_members_as_percent_of_their_mean_size": 2.4}, "DD-RSH-CAM against r²SCAN": {"on_each_member's_sign": {"agree": 3, "disagree": 0}, "on_each_pair's_order": {"agree": 3, "disagree": 0}, "mean_difference": -0.01, "mean_absolute_difference_as_percent_of_the_mean_size": 1.7, "mean_absolute_difference_in_changes_between_members_as_percent_of_their_mean_size": 6.1}}}, {"quantity": "formation energy from the elements at 0 K, with the Fermi level in mid-gap, in eV", "methods_and_checks": ["The guest comes from its element at 0 K, and any atom that it replaces returns to its own, so no compound limits their chemical potentials. The Fermi level is in the middle of HSE06's gap, and each method has its own lowest charge there. The elements have r²SCAN's structures and magnetic orders in each method, but for weak moments and moves worth under 0.05 eV, and any change that r²SCAN found in a larger supercell is added in each. Unless it's noted otherwise, the r²SCAN and rev-vdW-DF2 values are VASP's, shifted by our DFT code's difference from it on single points in r²SCAN. The HSE06 value comes from the same code and supercells as its levels, with no dispersion forces. The rev-vdW-DF2 value comes from single points in VASP on r²SCAN's structures and spins, at each charge within 0.5 eV of the lowest in r²SCAN. HSE06's and rev-vdW-DF2's formation energies haven't been checked against measurements."], "members": [{"member": "SiC (F-43m)", "r²SCAN": 3.93, "HSE06": 4.01, "rev-vdW-DF2": 3.61}, {"member": "SiC (P6_3mc)", "r²SCAN": 4.44, "HSE06": 4.52, "rev-vdW-DF2": 4.13}, {"member": "B4C (Cm)", "r²SCAN": 1.85, "HSE06": 1.84, "rev-vdW-DF2": 1.63}, {"member": "C (Fd-3m)", "r²SCAN": 5.17, "HSE06": 5.55, "rev-vdW-DF2": 5.31}], "agreement": {"margin": 0.1, "all methods": {"on_each_member's_sign": {"agree": 4, "disagree": 0}, "on_each_pair's_order": {"agree": 6, "disagree": 0}}, "HSE06 against r²SCAN": {"on_each_member's_sign": {"agree": 4, "disagree": 0}, "on_each_pair's_order": {"agree": 6, "disagree": 0}, "mean_difference": 0.132, "mean_absolute_difference_as_percent_of_the_mean_size": 3.6, "mean_absolute_difference_in_changes_between_members_as_percent_of_their_mean_size": 11.2}, "rev-vdW-DF2 against r²SCAN": {"on_each_member's_sign": {"agree": 4, "disagree": 0}, "on_each_pair's_order": {"agree": 6, "disagree": 0}, "mean_difference": -0.178, "mean_absolute_difference_as_percent_of_the_mean_size": 6.4, "mean_absolute_difference_in_changes_between_members_as_percent_of_their_mean_size": 14.0}}}]}